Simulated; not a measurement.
{"formula": "KIn(BF4)2", "space_group": "P-3", "property": "band gap", "method": {"name": "HSE06, without phonons or spin–orbit coupling, but for the values that name the coupling", "program": "dft"}, "notes": ["HSE06's band edges were sought on its k-mesh, at points where the ground state's bands lie at or near their edges, and where its own levels pointed to a narrower gap. So a place that symmetry doesn't fix is usually taken from those bands, and is only rough.", "Coordinates of k are in the reciprocal axes of the conventional cell."], "structure": {"cell": {"a": 5.272, "c": 8.513}, "sites": [["K", "1a", 0, 0, 0], ["In", "1b", 0, 0, 0.5], ["B", "2d", "1/3", "2/3", 0.2753], ["F", "2d", "1/3", "2/3", 0.4398], ["F", "6g", 0.114, 0.3932, 0.2202]], "relaxed_in": "r²SCAN", "starting_structure": "a calculated one from the Alexandria database"}, "values": {"band_gap_eV": 5.93, "gap_type": "indirect", "valence_top_at": "near k = (0.67, −0.33, 0.17)", "conduction_bottom_at": "A", "least_direct_gap_eV": 6.18, "least_direct_gap_at": "M", "band_gap_with_spin_orbit_eV": 5.9}, "ground_state": {"method": "r²SCAN", "program": "dft", "energy_above_hull_meV_per_atom": 30, "band_gap_eV": 5.3, "magnetic_order": "none"}, "notes_on_the_results": {"notes": ["The gap with spin–orbit coupling is HSE06's, less the 0.03 eV that the coupling takes from the gap in r²SCAN on this structure."], "on_the_method": {"known_error": "In our tests on ten ionic halides to which it gave 4 to 6 eV, HSE06 was 1.1 to 2.6 eV narrower than the measured band gap."}}, "run_times": {"this_property": ["HSE06 single point (12 atoms, 24 k-points): 8 s on 16 vCPUs (Intel Xeon).", "HSE06 single point with band energies (12 atoms, 24 k-points, bands at 1 k-point): 13 s on 16 vCPUs (Intel Xeon).", "r²SCAN+SOC single point with band energies (12 atoms, 48 k-points, with a search for the band edges over many further k-points): 18 s on 16 vCPUs (Intel Xeon).", "Together these used 10 vCPU-minutes.", "Of these, the runs added for a study of the band edges with spin–orbit coupling (methods run: r²SCAN+SOC) used 4.8 vCPU-minutes.", "A calculation may also rest on runs that weren't added for it."]}}